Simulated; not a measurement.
{"formula": "MnTi2Se4", "space_group": "C2/m", "property": "band gap", "method": {"name": "HSE06, without phonons or spin–orbit coupling", "program": "dft", "known_error": "In our tests on 44 magnetic insulators of 3d metals, HSE06 missed the measured gap, mostly an edge of absorption, by 0.7 eV on average, and was usually too wide."}, "notes": ["The least direct gap is taken within one spin.", "HSE06's band edges were sought on its k-mesh, at points where the ground state's bands lie at or near their edges, and where its own levels pointed to a narrower gap. So a place that symmetry doesn't fix is usually taken from those bands, and is only rough.", "HSE06 can hold up moments and open a false gap in a compound that is really a metal, as many with one d electron or a mixed valence are.", "Coordinates of k are in the reciprocal axes of the conventional cell.", "The remaining notes are on the crystal's structure and ground state.", "Without a U, r²SCAN can turn an insulating sulfide or selenide with moments into a metal, as r²SCAN did GaV₄S₈ in our tests, though most such metals had no gap in HSE06 either.", "r²SCAN can give a metal moments that are too large, or that the real one lacks, and can choose the wrong order."], "caution": "The crystal's structure or ground state is in some doubt; see the notes after the results.", "structure": {"cell": {"a": 13.803, "b": 3.646, "c": 6.387, "beta": 116.66}, "sites": [["Mn", "2a", 0, 0, 0], ["Ti", "4i", 0.2537, 0, 0.2874], ["Se", "4i", 0.1184, 0, 0.4576], ["Se", "4i", 0.3633, 0, 0.0259]], "relaxed_in": "r²SCAN", "starting_structure": "a calculated one from the Alexandria database"}, "values": {"band_gap_eV": 0.78, "gap_type": "between opposite spins", "valence_top_at": "near k = (1.22, 0.11, −0.27)", "conduction_bottom_at": "Γ", "least_direct_gap_eV": 0.95, "least_direct_gap_at": "near k = (1.07, 0.12, −0.22)"}, "ground_state": {"method": "r²SCAN", "program": "dft", "energy_above_hull_meV_per_atom": 0, "band_gap_eV": 0.0, "magnetic_order": "ferrimagnetic", "kind_of_order_is_decided_in_this_method": false}, "notes_on_the_results": {"notes": ["The valence top is in the minority spin, and the conduction bottom in the other.", "The structure was relaxed as a metal's, since r²SCAN leaves it no gap.", "The remaining notes are on the crystal's structure and ground state.", "The magnetic order is undecided, since the lowest states are too close to rank with confidence."]}, "run_times": {"this_property": ["HSE06 single point with band energies, 5 runs (7 atoms, 135 k-points, spin-polarised): from 70 s (bands at 15 k-points) to 1.9 min (bands at 12 k-points) on 16 vCPUs (AMD EPYC), summing to 7.0 min.", "PBEsol+U single point, 2 runs (7 atoms, 16 k-points, spin-polarised): 8 to 9 s each on 4 vCPUs (AMD EPYC).", "PBEsol+U search for the lowest filling of the orbitals (7 atoms, 16 k-points, spin-polarised, light settings): 69 s on 4 vCPUs (AMD EPYC).", "Together these used 2.0 vCPU-hours."]}}